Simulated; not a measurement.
{"formula": "Sr2Zn2O2TeS", "space_group": "P3m1", "property": "Raman spectrum", "method": {"name": "harmonic modes at Γ, from force constants, Born charges and Raman tensors by perturbation theory in r²SCAN, with Placzek's formula for a powder's areas at 532 nm and 300 K, off resonance", "program": "The DFT code, with our own scripts for the modes, their symmetries and their areas", "known_error": "In our tests on 40 insulators, half of 110 measured Raman lines were met within 1.4%, and nine in ten within 7%; the line of largest area was the one that is measured strongest in 8 of 10 crystals (whose spectra we took from memory), and no efficiency was set against a measured one."}, "notes": ["Strongest means of largest area. Widths aren't calculated, and a narrow line may stand taller.", "Only a few kinds of bond are examined in naming a mode's motion, so it may also stretch others.", "Polar modes are given at their transverse frequencies, with only the Raman area that is scattered within about 15 cm⁻¹ of those. Their longitudinal and oblique waves scatter at other frequencies, and are left out of the lines, the total and the shares.", "Stability away from Γ wasn't calculated.", "The values leave out spin–orbit coupling.", "The remaining notes are on the crystal's structure and ground state.", "The gap of an oxide of Zn, Cd, In or tetravalent Sn in r²SCAN is often half the real one.", "With spin–orbit coupling a gap in r²SCAN is usually too narrow, so it needn't be nearer the real one than the gap without."], "caution": "Some of these results are doubtful; see the notes after them.", "values": {"lines_allowed_by_symmetry": 14, "strongest_line_cm-1": 122, "strongest_line_percent_of_area": 24, "strongest_line_efficiency_1e-9_per_cm_per_sr": 110, "total_efficiency_1e-9_per_cm_per_sr": 460, "lines": [{"frequency_cm-1": 52, "symmetry": "E", "area_percent_of_strongest": 17, "kinetic_energy_and_motion": "Zn 34%, Sr 30%, Te 23%"}, {"frequency_cm-1": 74, "symmetry": "E", "area_percent_of_strongest": 60, "kinetic_energy_and_motion": "Sr 68%, Te 16%"}, {"frequency_cm-1": 91, "symmetry": "A1", "area_percent_of_strongest": 4, "kinetic_energy_and_motion": "Zn 36%, Te 28%, Sr 25%"}, {"frequency_cm-1": 96, "symmetry": "E", "area_percent_of_strongest": 60, "kinetic_energy_and_motion": "Zn 44%, Sr 44%"}, {"frequency_cm-1": 122, "symmetry": "A1", "area_percent_of_strongest": 100, "kinetic_energy_and_motion": "Sr 66%, Te 29%"}, {"frequency_cm-1": 152, "symmetry": "A1", "area_percent_of_strongest": 7, "kinetic_energy_and_motion": "Sr 51%, S 24%, Zn 21%"}, {"frequency_cm-1": 166, "symmetry": "E", "area_percent_of_strongest": 53, "kinetic_energy_and_motion": "Zn 68%, Te 32%; stretches Zn–Te"}, {"frequency_cm-1": 182, "symmetry": "E", "area_percent_of_strongest": 35, "kinetic_energy_and_motion": "S 78%, Zn 20%; stretches Zn–S"}, {"frequency_cm-1": 197, "symmetry": "A1", "area_percent_of_strongest": 28, "kinetic_energy_and_motion": "Zn 60%, Te 16%, Sr 16%; shifts ZnO groups"}, {"frequency_cm-1": 238, "symmetry": "A1", "area_percent_of_strongest": 5, "kinetic_energy_and_motion": "S 64%, Zn 28%"}, {"frequency_cm-1": 321, "symmetry": "E", "area_percent_of_strongest": 9, "kinetic_energy_and_motion": "O 89%; turns ZnO groups"}, {"frequency_cm-1": 324, "symmetry": "E", "area_percent_of_strongest": 12, "kinetic_energy_and_motion": "O 89%; turns ZnO groups"}, {"frequency_cm-1": 533, "symmetry": "A1", "area_percent_of_strongest": 8, "kinetic_energy_and_motion": "O 86%; stretches Zn–O"}, {"frequency_cm-1": 598, "symmetry": "A1", "area_percent_of_strongest": 14, "kinetic_energy_and_motion": "O 87%; stretches Zn–O"}], "optical_modes_by_where_symmetry_allows_them": {"Raman and infrared": "7A1 + 7E"}, "mean_electronic_permittivity": 4.99}, "structure": {"cell": {"a": 4.063, "c": 11.906}, "sites": [["Sr", "1a", 0, 0, 0], ["Sr", "1b", "1/3", "2/3", 0.4688], ["Zn", "1c", "2/3", "1/3", 0.2556], ["Zn", "1c", "2/3", "1/3", 0.7865], ["O", "1c", "2/3", "1/3", 0.4139], ["O", "1c", "2/3", "1/3", 0.9453], ["Te", "1a", 0, 0, 0.6895], ["S", "1b", "1/3", "2/3", 0.1912]], "relaxed_in": "r²SCAN", "starting_structure": "a calculated one from the Open Quantum Materials Database"}, "ground_state": {"method": "r²SCAN", "program": "dft", "energy_above_hull_meV_per_atom": 26, "magnetic_order": "none"}, "notes_on_the_results": {"notes": ["In the vibration at 122 cm⁻¹, with the largest move of an atom taken as 0.1 Å, the first-order changes of length include 0.00 to +0.02 Å for Sr–O (2.43 Å long), +0.03 Å for Zn–Te (2.62 Å long), −0.07 to −0.01 Å for Sr–S (3.27 to 3.30 Å long, and changing most at 3.27) and −0.03 to +0.16 Å for Sr–Te (3.52 to 3.70 Å long, and changing most at 3.70).", "For the three strongest lines, the sites with at least 15% of the kinetic energy are: Sr1 (65%) and Te (29%) in the A1 line at 122 cm⁻¹; Sr1 (57%) and Te (16%) in the E line at 74 cm⁻¹; Zn1 (43%) and Sr2 (34%) in the E line at 96 cm⁻¹. An element's sites are numbered in the structure's order.", "With a least direct gap of only 1.14 eV in r²SCAN, the Raman strengths are rough, and in our test a gap of 1.2 eV gave ZnO the wrong strongest line. They grow fast as a gap narrows, so any error in the gap shows in them, and a laser of 2.33 eV that is near the real gap, or above it, gives other strengths, by resonance."]}, "run_times": {"this_property": ["r²SCAN DFPT Γ-point phonons, permittivity and Born charges with their ground state (8 atoms, 144 k-points, 576-point k-mesh for the density and further k-points of its own for the field's response): 48 s on 16 vCPUs (AMD EPYC).", "r²SCAN DFPT Raman tensors and χ⁽²⁾ with their ground state (8 atoms, 72 k-points, 576-point k-mesh for the density and further k-points of its own for the field's response): 4.7 min on 16 vCPUs (AMD EPYC).", "Together these used 88 vCPU-minutes."]}}